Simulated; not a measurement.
{"reaction": "TaCl4(acac) → TaCl3(acac) + Cl", "what": "Loss of Cl from (acetylacetonato)tetrachlorotantalum as a radical, in the gas", "ligands": {"acac": "acetylacetonato"}, "about": "Each species is calculated as one uncharged molecule in vacuum, in its lowest form found, whatever its form in a real solid, liquid or vapour. Molecules are chosen to fill series, and some have never been made.", "series": ["Loss of Cl from TaCl4Z as a radical, in the gas"], "method": {"program": "The DFT code, in Gaussian basis sets, with all electrons and scalar relativity (X2C).", "structures": "Shapes, conformers and spins were searched with the learned potential OrbMol-v2. The lowest few of each spin were then relaxed in PBE0-D3(BJ), which also gave the harmonic vibrations. That used x2c-TZVPPall on C and H, and the energies' basis on other atoms.", "energies": "Single points on those structures, each with a search for lower electronic states, in x2c-TZVPPall (quadruple zeta from K on) with added diffuse functions, and with no counterpoise correction. Open shells are unrestricted, and so is a singlet where that lowers it. Each species has the spin that is lowest in ωB97M-V, which is the main method. ωB97M(2) is a double hybrid. Its second-order term can fail badly for a partly filled d shell, above all in the first row.", "CCSD(T)": "On restricted Hartree–Fock orbitals, in x2c-TZVPPall, plus MP2's change on going to x2c-QZVPPall with added diffuse functions. Hf to Hg instead have cc-pwCVTZ-PP and cc-pwCVQZ-PP, with core potentials. The valence is correlated, with any shells just under it, and the rest is frozen. It isn't extrapolated to a complete basis. Where CCSD(T)'s reference wasn't Hartree–Fock's lowest determinant, both runs of MP2 kept that reference, by maximum overlap. ", "thermal_terms": "An ideal gas at 1 bar, of rigid rotors with PBE0-D3(BJ)'s unscaled harmonic vibrations. The entropy of modes under about 100 cm⁻¹ is damped by Grimme's formula. Only one conformer counts, so entropies and free energies of floppy molecules are rough. All the methods share these terms, and the spin–orbit shift.", "charges_and_bond_orders": "Intrinsic charges and spin populations come from the DFT code's own form of intrinsic atomic orbitals, and bond orders are Wiberg–Mayer indices in similar orbitals.", "spin_orbit_coupling": "Its shift is that of self-consistent two-component PBE0, in a triple-zeta basis with spin–orbit core potentials on heavy atoms. A light degenerate radical has its first-order lowering instead, and a free F, Cl or Br atom has its hydride's shift plus that lowering (an atom's from the DFT code's built-in PBE atom)."}, "check_against_measurements": "On 30 measured transition metals' bond enthalpies (nearly all to F, Cl or methyl, and none of them to Zr or Hf), ωB97M-V is off by a mean of 18 kJ/mol (4.8%), and passes the marks that were set beforehand. Its changes between like molecules are 23% off, and 47 of the 49 clear ones have the right sign. The other methods' mean errors are PBE0-D3(BJ) 3.7%, r²SCAN-D4 6.2%, ωB97M(2) 5.3%, CCSD(T) 3.8% on 25. CCSD(T)'s leaves out 1 case with a free Cu atom or opposed spins, withheld by a rule made after this check showed that such values can be far off.", "check_of_the_search": "Of 139 random reactions that were searched again, with 2.5 times the effort and other random starts, 0 of 263 species and 2 of 32 saddles came out over 4 kJ/mol lower. The largest fall in a barrier was 41 kJ/mol (13%). The reaction enthalpies moved by a mean of 0.1 kJ/mol (0.04%). That leaves out 1 whose repeat hadn't ended.", "doubts": ["Some of these results are doubtful; see the notes after them."], "products_less_reactants": {"enthalpy_at_298_K_kJ_per_mol": {"ωB97M-V": 377.0, "PBE0-D3(BJ)": 355.1, "r²SCAN-D4": 357.2, "ωB97M(2)": 371.5, "CCSD(T)": 360.4}, "agreement": "The 5 values agree on its sign. They span 22 kJ/mol, or 6% of ωB97M-V's.", "its_parts_kJ_per_mol": {"ωB97M-V electronic energy": 387.4, "spin–orbit shift": -4.7, "PBE0-D3(BJ) zero-point energy": -6.9, "heating to 298 K": 1.1}, "PBE0-D3(BJ)_entropy_at_298_K_J_per_mol_K": 139, "ωB97M-V_Gibbs_energy_at_1_bar_kJ_per_mol": {"298 K": 336, "500 K": 306, "700 K": 277}, "D3(BJ)_dispersion's_part_of_PBE0's_value_kJ_per_mol": 13.4}, "the_broken_bond_in_PBE0-D3(BJ)": {"ligand": "Cl", "distances_Å": {"Ta–Cl": 2.339}, "bond_order": 0.88, "relaxed_force_constant_N_per_m": 188, "ligand's_intrinsic_charge_e": -0.35, "ligand's_Bader_charge_e": -0.58, "electronic_energy_to_part_the_unrelaxed_fragments_kJ_per_mol": 441, "their_relaxation_afterwards_kJ_per_mol": {"the rest": -75, "the ligand": 0}}, "ceilings_on_the_rate": {"method": "A rough ceiling, as no path was searched: the equilibrium constant, times the rate at which the two products would rejoin if every collision of hard spheres 5 Å across did so, and at most kT/h. A barrier to rejoining, a change of spin or the need to line up makes the real rate lower, perhaps by powers of ten. It's the forward rate alone, in the high-pressure limit, so a small molecule at a reactor's pressure can be far slower, and a surface far faster. The rates aren't checked against measurements, and an error of 10 kJ/mol changes one 8-fold at 300 °C. The methods share their entropies, whose error can be tenfold too, and isn't in the spread.", "200 °C": {"log10_of_the_rate_per_s": {"ωB97M-V": -24.4, "PBE0-D3(BJ)": -22.0, "r²SCAN-D4": -22.2, "ωB97M(2)": -23.8, "CCSD(T)": -22.6}, "spread_across_methods_in_powers_of_ten": 2.4, "in_ωB97M-V": {"set_by": "the products' parting", "ΔH_kJ_per_mol": 377, "log10_of_the_prefactor_of_exp(−ΔH/RT)_per_s": 17.2}}, "300 °C": {"log10_of_the_rate_per_s": {"ωB97M-V": -17.1, "PBE0-D3(BJ)": -15.1, "r²SCAN-D4": -15.3, "ωB97M(2)": -16.6, "CCSD(T)": -15.6}, "spread_across_methods_in_powers_of_ten": 2.0, "in_ωB97M-V": {"set_by": "the products' parting", "ΔH_kJ_per_mol": 377, "log10_of_the_prefactor_of_exp(−ΔH/RT)_per_s": 17.2}}, "400 °C": {"log10_of_the_rate_per_s": {"ωB97M-V": -12.0, "PBE0-D3(BJ)": -10.3, "r²SCAN-D4": -10.5, "ωB97M(2)": -11.6, "CCSD(T)": -10.7}, "spread_across_methods_in_powers_of_ten": 1.7, "in_ωB97M-V": {"set_by": "the products' parting", "ΔH_kJ_per_mol": 377, "log10_of_the_prefactor_of_exp(−ΔH/RT)_per_s": 17.3}}}, "species": [{"species": "TaCl4(acac)", "name": "(acetylacetonato)tetrachlorotantalum", "formula": "C5H7Cl4O2Ta", "spin": "singlet", "starts_relaxed": {"by the learned potential": 24, "by DFT, until clearly higher": 1}, "in_PBE0-D3(BJ)": {"bonds_to_the_centre": [{"ligand": "Cl", "count": 2, "distances_Å": {"Ta–Cl": 2.292}, "bond_order": 1.01, "relaxed_force_constant_N_per_m": 246, "ligand's_intrinsic_charge_e": -0.29}, {"ligand": "Cl", "count": 2, "distances_Å": {"Ta–Cl": 2.332}, "bond_order": 0.89, "relaxed_force_constant_N_per_m": 194, "ligand's_intrinsic_charge_e": -0.34}, {"ligand": "acac", "count": 1, "binds": "by 2 of its 2 possible donor atoms", "distances_Å": {"Ta–O": [2.044, 2.044]}, "sum_of_those_bonds'_orders": 1.13, "ligand's_intrinsic_charge_e": -0.2}], "angles_degrees": {"Cl–Ta–Cl": [93, 100, 170], "Cl–Ta–O": [86, 87, 90, 170], "O–Ta–O": [80]}, "centre's_charge_e": {"intrinsic": 1.46, "Bader": 2.81}, "dipole_moment_D": 7.01, "highest_filled_level_eV": -7.96, "orbital_gap_eV": 4.63, "zero_point_energy_kJ_per_mol": 310.6, "entropy_at_298_K_J_per_mol_K": 534, "strongest_harmonic_infrared_bands_[cm⁻¹,km/mol]": [[352, 166], [387, 131], [1382, 153], [1597, 472], [1634, 694]], "atoms_Å": "Ta 0.000 0.000 0.000; Cl 2.163 -0.226 -0.721; Cl -0.943 0.942 -1.864; Cl 0.403 2.062 1.012; Cl -0.578 -2.171 -0.651; C 0.700 -1.895 3.869; C -0.127 -1.236 2.824; O 0.508 -0.840 1.793; C -1.498 -1.067 2.981; C -2.284 -0.422 2.032; C -3.742 -0.219 2.237; O -1.815 0.035 0.938; H 1.482 -1.205 4.191; H 1.200 -2.760 3.429; H 0.109 -2.208 4.726; H -1.966 -1.428 3.884; H -3.967 0.847 2.166; H -4.082 -0.606 3.195; H -4.283 -0.714 1.427"}}, {"species": "TaCl3(acac)", "name": "(acetylacetonato)trichlorotantalum", "formula": "C5H7Cl3O2Ta", "spin": "doublet", "⟨S²⟩_in_ωB97M-V": 0.77, "starts_relaxed": {"by the learned potential": 24, "by DFT, until clearly higher": 1}, "in_PBE0-D3(BJ)": {"bonds_to_the_centre": [{"ligand": "Cl", "count": 2, "distances_Å": {"Ta–Cl": 2.29}, "bond_order": 0.98, "relaxed_force_constant_N_per_m": 242, "ligand's_intrinsic_charge_e": -0.32}, {"ligand": "Cl", "count": 1, "distances_Å": {"Ta–Cl": 2.342}, "bond_order": 0.86, "relaxed_force_constant_N_per_m": 215, "ligand's_intrinsic_charge_e": -0.39}, {"ligand": "acac", "count": 1, "binds": "by 2 of its 2 possible donor atoms", "distances_Å": {"Ta–O": [1.915, 1.923]}, "sum_of_those_bonds'_orders": 1.74, "ligand's_intrinsic_charge_e": -0.44}], "angles_degrees": {"Cl–Ta–Cl": [93, 116], "Cl–Ta–O": [86, 93, 122, 169], "O–Ta–O": [82]}, "centre's_charge_e": {"intrinsic": 1.47, "Bader": 2.65}, "centre's_intrinsic_spin_population": 0.37, "dipole_moment_D": 6.11, "highest_filled_level_eV": -5.05, "orbital_gap_eV": 2.38, "zero_point_energy_kJ_per_mol": 303.7, "entropy_at_298_K_J_per_mol_K": 508, "strongest_harmonic_infrared_bands_[cm⁻¹,km/mol]": [[350, 84], [391, 183], [1275, 76], [1500, 64], [1553, 103]], "atoms_Å": "Ta 0.000 0.000 0.000; Cl -1.793 0.080 -1.422; Cl 1.864 1.166 -0.640; Cl -0.805 1.783 1.286; C 0.045 -2.585 3.387; C 0.260 -2.280 1.953; O -0.044 -1.021 1.619; C 0.726 -3.183 1.026; C 0.920 -2.875 -0.316; C 1.418 -3.822 -1.342; O 0.646 -1.657 -0.731; H -1.000 -2.413 3.658; H 0.648 -1.918 4.009; H 0.306 -3.617 3.615; H 0.953 -4.184 1.362; H 0.684 -3.936 -2.144; H 2.336 -3.440 -1.798; H 1.620 -4.799 -0.907"}}, {"species": "Cl", "name": "chlorine atom", "formula": "Cl", "smiles": "[Cl]", "spin": "doublet", "⟨S²⟩_in_ωB97M-V": 0.752}], "notes_on_the_results": {"doubts": ["The DFT code warned of TaCl3(acac) in CCSD(T) (reference not lowest), so that method's value is less sure."]}, "run_times": ["search over shapes, conformers and spins, with the learned potential OrbMol-v2, 2 runs (18 to 19 atoms): 135 to 158 s each on 4 vCPUs (AMD EPYC).", "PBE0-D3(BJ) relaxations and vibrations, in the DFT code (19 atoms): 344 s on 16 vCPUs (AMD EPYC).", "single points in four functionals, with PBE0's charges and bond orders, in the DFT code (19 atoms): 129 s on 16 vCPUs (AMD EPYC).", "PBE0-D3(BJ) relaxations and vibrations, in the DFT code (18 atoms): 3,211 s on 8 vCPUs (AMD EPYC).", "single points in four functionals, with PBE0's charges and bond orders, in the DFT code (18 atoms): 439 s on 8 vCPUs (AMD EPYC).", "PBE0-D3(BJ) relaxations and vibrations, in the DFT code (1 atoms): 5 s on 4 vCPUs (Intel Xeon).", "single points in four functionals, with PBE0's charges and bond orders, in the DFT code (1 atoms): 7 s on 4 vCPUs (Intel Xeon).", "PBE0 single points without and with spin–orbit coupling, in the DFT code, 2 runs (18 to 19 atoms): 49 to 155 s each on 8 vCPUs (AMD EPYC).", "CCSD(T) in a triple-zeta basis, and MP2 in a quadruple-zeta one, in the DFT code, 2 runs (18 to 19 atoms): 40 to 188 s each on one H200.", "CCSD(T) in a triple-zeta basis, and MP2 in a quadruple-zeta one, in the DFT code (18 atoms): 245 s on one H100.", "PBE0 single points without and with spin–orbit coupling, in the DFT code (2 atoms): 3 s on 4 vCPUs (AMD EPYC).", "CCSD(T) in a triple-zeta basis, and MP2 in a quadruple-zeta one, in the DFT code (1 atoms): 4 s on 4 vCPUs (AMD EPYC).", "PBE0-D3(BJ) single points of the two unrelaxed fragments, in the DFT code (18 atoms): 54 s on 8 vCPUs (Intel Xeon)."]}